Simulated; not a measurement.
{"formula": "Cu4InGa", "space_group": "C2/m", "property": "Bader charges", "method": {"name": "r²SCAN, with Bader's analysis of the density", "program": "our DFT code", "known_error": "In our tests on over 100 crystals, our DFT code's and VASP's mean charges of an element differed by 0.01 e in the median, and by about 0.3 e at most, in perchlorates, where our DFT code's match a calculation with all the electrons."}, "notes": ["Sites are numbered by element in the order of the structure's list, and are given only where an element's atoms differ by 0.05 e or more.", "A Bader charge is not an oxidation state: in a salt it's usually smaller, and in an alloy it also counts how the atoms share the space.", "Our own script averages the atoms' charges, and gives any maximum of the density on a bond between two like atoms of a non-metal or metalloid to those atoms.", "Electrons between the atoms, as in an electride, count as an atom's unless the density has a maximum there."], "structure": {"cell": {"a": 8.485, "b": 4.153, "c": 4.87, "beta": 93.99}, "sites": [["Cu", "4i", 0.1894, 0, 0.5847], ["Cu", "4i", 0.3084, 0, 0.1079], ["In", "2a", 0, 0, 0], ["Ga", "2d", 0, 0.5, 0.5]], "relaxed_in": "r²SCAN", "starting_structure": "a calculated one from the Alexandria database"}, "values": {"mean_charges_e": {"Cu": -0.14, "In": 0.39, "Ga": 0.16}, "charges_of_unlike_sites_e": {"Cu1": -0.09, "Cu2": -0.19}, "mean_basin_volumes_Å3": {"Cu": 13.1, "In": 17.7, "Ga": 15.3}}, "ground_state": {"method": "r²SCAN", "program": "our DFT code", "energy_above_hull_meV_per_atom": 85, "magnetic_order": "none"}, "run_times": {"this_property": ["Our DFT code, r²SCAN single point with Bader charges (6 atoms, 1,080 k-points): 78 s on 4 vCPUs (Intel Xeon)."]}}